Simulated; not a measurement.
{"material": "amorphous Nb₀.₉Hf₀.₁O₂.₄₅ on Ge", "family": "amorphous insulators on silicon, germanium and other cubic channels", "design": {"channel": "Ge", "host": "Nb", "guest": "Hf", "share": 0.1, "nitrogen": 0}, "what": "one cell of amorphous Nb₀.₉Hf₀.₁O₂.₄₅", "formula": "Hf3Nb26O71", "method": "Quenched from the melt with the learned potential PET-MAD, which also gave the vibrations, and relaxed with its cell in r²SCAN (our DFT code). The gap with vibrations is from one snapshot, so its difference from the gap at rest is noisy. A gap is at Γ. It passes over one filled level for every 20 anions, and up to as many empty ones that are spread over fewer than ten atoms. Our DFT code is version 0.2.0, and VASP is version 6.6.1, in our patched build r10. PET-MAD gives forces in two ways, as the gradient of its energy and by a quicker direct prediction, which needn't agree with it. This cell was quenched with the gradient, and the glasses in the method's own check against measurements with the direct forces. The optical permittivity is from r²SCAN in VASP.", "check_against_measurements": {"summary": "This method failed its check, against internal photoemission from one group on 12 channels and photoemission from seven groups on silicon. Between channels, a change in the insulator's conduction edge over the channel's valence edge was 0.68 eV off (root mean square), where 0.5 was allowed and predicting no change gives 0.70. A change of insulator was 0.69 eV off for electrons, against 0.64, and 0.87 for holes, against 0.92. Without silica, both were about twice as far off as predicting no change. Against internal photoemission, the conduction edges of insulators other than silica lay 0.5 eV too low on silicon, on average, and 0.5 eV too high on germanium. Barriers for holes were 0.7 eV too high on average, and Al₂O₃'s and HfO₂'s on silicon 0.9 to 2.3 eV too high. Nine of the alloy channels weren't compared, SiGe among them. The channel's gap, which the barrier for electrons subtracts, is unchecked, as are the density, the permittivity and the bonds.", "properties": {}}, "caveats": ["By our own rule, a cell is partly crystallised if its cations' strongest Bragg peak is over half a perfect crystal's. Glassy ones have 0.15 to 0.4 of it, and some lie between.", "The hybrid's gaps of these glasses can miss those of real films by about 2 eV either way. Silica's is 9.9 eV against a measured 8.9 (Afanas'ev and Stesmans, 2000)."], "quench_ps": 14.4, "partly_crystallised": false, "density_g_cm3": 4.398, "optical_permittivity_zz": 4.305, "gap_ev": {"r2scan": 3.437, "hse06": 4.443, "dielectric_dependent_pbe0": 5.047, "dielectric_dependent_pbe0_with_vibrations": 4.805}, "cations": {"Hf": {"anions_around": 6.0, "median_bond_angstrom": 2.084}, "Nb": {"anions_around": 5.308, "median_bond_angstrom": 1.952}}, "largest_force_left_ev_angstrom": 0.026, "structure_from_learned_potential": {"lattice_angstrom": [[11.641, 0.0, 0.0], [0.0, 11.641, 0.0], [0.0, 0.0, 11.641]], "sites_fractional": [["Hf", 0.2957, 0.6887, 0.6427], ["O", 0.9945, 0.6421, 0.1469], ["O", 0.7745, 0.5494, 0.2173], ["O", 0.3447, 0.3319, 0.5459], ["Nb", 0.0121, 0.8855, 0.2801], ["Nb", 0.4118, 0.6325, 0.3479], ["Nb", 0.0865, 0.1544, 0.6219], ["Nb", 0.8057, 0.7521, 0.6443], ["O", 0.0959, 0.4481, 0.1689], ["O", 0.4108, 0.8241, 0.6033], ["O", 0.5339, 0.1885, 0.8821], ["Nb", 0.4426, 0.8846, 0.1649], ["O", 0.1592, 0.4752, 0.4617], ["O", 0.5385, 0.9725, 0.7676], ["O", 0.3257, 0.9893, 0.1779], ["Nb", 0.5624, 0.3575, 0.903], ["Nb", 0.1819, 0.9201, 0.8218], ["O", 0.6426, 0.7863, 0.6348], ["Nb", 0.7255, 0.7745, 0.9039], ["O", 0.5852, 0.9234, 0.2352], ["O", 0.2094, 0.2929, 0.744], ["O", 0.3969, 0.7849, 0.2911], ["O", 0.3138, 0.1412, 0.9149], ["O", 0.6715, 0.303, 0.0354], ["O", 0.773, 0.6429, 0.798], ["Nb", 0.9297, 0.5036, 0.1997], ["O", 0.1177, 0.9986, 0.3361], ["O", 0.6062, 0.3971, 0.769], ["Nb", 0.8044, 0.0167, 0.4909], ["Nb", 0.9304, 0.3417, 0.9018], ["Hf", 0.0712, 0.2769, 0.1247], ["O", 0.7559, 0.7694, 0.2854], ["O", 0.9593, 0.5413, 0.3533], ["O", 0.2259, 0.5313, 0.6796], ["Nb", 0.4392, 0.641, 0.942], ["Nb", 0.8134, 0.2256, 0.6958], ["O", 0.9019, 0.4635, 1.0], ["Nb", 0.2095, 0.396, 0.6011], ["O", 0.0127, 0.7609, 0.3687], ["O", 0.0904, 0.3119, 0.9432], ["Nb", 0.0214, 0.7676, 0.0441], ["O", 0.9128, 0.2269, 0.0311], ["O", 0.962, 0.4599, 0.7847], ["O", 0.911, 0.3323, 0.2064], ["O", 0.4284, 0.7668, 0.059], ["O", 0.1508, 0.2423, 0.2798], ["Nb", 0.7726, 0.2368, 0.1369], ["O", 0.5719, 0.7371, 0.8929], ["O", 0.1309, 0.051, 0.7486], ["O", 0.7757, 0.8681, 0.7934], ["O", 0.7777, 0.1629, 0.4305], ["O", 0.5353, 0.5145, 0.9694], ["Nb", 0.5386, 0.9122, 0.6174], ["O", 0.7749, 0.3245, 0.5797], ["O", 0.0771, 0.8867, 0.9386], ["Nb", 0.4587, 0.0467, 0.8935], ["Nb", 0.7447, 0.9069, 0.1979], ["O", 0.9731, 0.0832, 0.5438], ["O", 0.9598, 0.6988, 0.7076], ["O", 0.8655, 0.8793, 0.5759], ["O", 0.3776, 0.6127, 0.4984], ["O", 0.3075, 0.5774, 0.0258], ["O", 0.9675, 0.2198, 0.7447], ["O", 0.762, 0.0848, 0.6546], ["O", 0.6991, 0.4661, 0.419], ["O", 0.8726, 0.7175, 0.9704], ["Nb", 0.7314, 0.619, 0.363], ["O", 0.7571, 0.0797, 0.1587], ["Nb", 0.3846, 0.1769, 0.4895], ["Hf", 0.2667, 0.483, 0.1539], ["O", 0.3916, 0.3697, 0.8829], ["Nb", 0.2109, 0.0978, 0.2493], ["O", 0.232, 0.1313, 0.5457], ["Nb", 0.94, 0.6113, 0.8381], ["O", 0.377, 0.6548, 0.7989], ["O", 0.2277, 0.6179, 0.2866], ["O", 0.1346, 0.1116, 0.1101], ["Nb", 0.2594, 0.2869, 0.9012], ["O", 0.0704, 0.6561, 0.9269], ["O", 0.3319, 0.9302, 0.8701], ["O", 0.5048, 0.9899, 0.028], ["O", 0.4065, 0.4992, 0.2568], ["O", 0.6567, 0.9593, 0.4937], ["O", 0.1886, 0.8021, 0.7207], ["O", 0.1174, 0.8303, 0.1642], ["O", 0.782, 0.2862, 0.8428], ["O", 0.4598, 0.0558, 0.5583], ["O", 0.7973, 0.6606, 0.5096], ["Nb", 0.686, 0.3045, 0.432], ["O", 0.5749, 0.65, 0.362], ["O", 0.3543, 0.1465, 0.3389], ["Nb", 0.1125, 0.6145, 0.3991], ["O", 0.1673, 0.6983, 0.5184], ["O", 0.7105, 0.8567, 0.0505], ["O", 0.8649, 0.9614, 0.3391], ["O", 0.6932, 0.2897, 0.2696], ["O", 0.9128, 0.8743, 0.1405], ["O", 0.0738, 0.307, 0.5686], ["O", 0.5405, 0.2589, 0.467], ["O", 0.2564, 0.3282, 0.0745]]}, "structure_after_r2scan": {"lattice_angstrom": [[11.38, 0.048, -0.002], [0.048, 11.673, -0.158], [-0.002, -0.158, 11.619]], "sites_fractional": [["Hf", 0.2929, 0.6881, 0.6396], ["O", 0.9975, 0.6413, 0.1429], ["O", 0.7658, 0.5411, 0.2081], ["O", 0.3407, 0.3379, 0.5543], ["Nb", 0.0174, 0.8885, 0.2828], ["Nb", 0.4236, 0.6304, 0.3503], ["Nb", 0.0847, 0.1688, 0.6396], ["Nb", 0.8167, 0.7621, 0.6417], ["O", 0.0968, 0.4485, 0.1754], ["O", 0.4086, 0.827, 0.602], ["O", 0.5362, 0.1807, 0.8814], ["Nb", 0.4415, 0.8761, 0.1648], ["O", 0.1477, 0.4676, 0.4569], ["O", 0.5414, 0.9605, 0.7766], ["O", 0.3229, 0.9835, 0.18], ["Nb", 0.5754, 0.3442, 0.8727], ["Nb", 0.1786, 0.9225, 0.8243], ["O", 0.6481, 0.7939, 0.6334], ["Nb", 0.7308, 0.7811, 0.8988], ["O", 0.5864, 0.9153, 0.2391], ["O", 0.2019, 0.2866, 0.7437], ["O", 0.3976, 0.7783, 0.2894], ["O", 0.3115, 0.1381, 0.9135], ["O", 0.674, 0.293, 0.0334], ["O", 0.7796, 0.6514, 0.787], ["Nb", 0.9233, 0.5003, 0.179], ["O", 0.1169, 0.0056, 0.3463], ["O", 0.5803, 0.358, 0.7265], ["Nb", 0.794, 0.0224, 0.4899], ["Nb", 0.9244, 0.3359, 0.9033], ["Hf", 0.0765, 0.2748, 0.1272], ["O", 0.7654, 0.764, 0.2827], ["O", 0.9396, 0.5569, 0.346], ["O", 0.2109, 0.5355, 0.6804], ["Nb", 0.4485, 0.6317, 0.9315], ["Nb", 0.8123, 0.2185, 0.6861], ["O", 0.8948, 0.46, 0.0129], ["Nb", 0.1964, 0.4013, 0.599], ["O", 0.0201, 0.7669, 0.3695], ["O", 0.09, 0.3183, 0.9491], ["Nb", 0.0295, 0.7665, 0.0467], ["O", 0.9118, 0.2246, 0.0276], ["O", 0.961, 0.4617, 0.7958], ["O", 0.9124, 0.3304, 0.208], ["O", 0.4336, 0.7589, 0.0554], ["O", 0.1636, 0.2477, 0.2822], ["Nb", 0.7704, 0.2344, 0.1378], ["O", 0.576, 0.7363, 0.8886], ["O", 0.1302, 0.0536, 0.7511], ["O", 0.7876, 0.8765, 0.7947], ["O", 0.7719, 0.1625, 0.4212], ["O", 0.5555, 0.5071, 0.9316], ["Nb", 0.5379, 0.9148, 0.6196], ["O", 0.7832, 0.3217, 0.5767], ["O", 0.0722, 0.8871, 0.9389], ["Nb", 0.4599, 0.0397, 0.8994], ["Nb", 0.7472, 0.9105, 0.1972], ["O", 0.9376, 0.1164, 0.5791], ["O", 0.9724, 0.7025, 0.7014], ["O", 0.869, 0.8929, 0.573], ["O", 0.3802, 0.6117, 0.4998], ["O", 0.3235, 0.5654, 0.0244], ["O", 0.9632, 0.2224, 0.7725], ["O", 0.7264, 0.0921, 0.6514], ["O", 0.7053, 0.4684, 0.4202], ["O", 0.8783, 0.717, 0.9644], ["Nb", 0.7525, 0.6217, 0.3576], ["O", 0.7572, 0.0748, 0.161], ["Nb", 0.3889, 0.1841, 0.5006], ["Hf", 0.2738, 0.4811, 0.1554], ["O", 0.396, 0.3618, 0.8823], ["Nb", 0.2145, 0.098, 0.2573], ["O", 0.2164, 0.1468, 0.5464], ["Nb", 0.9493, 0.618, 0.8307], ["O", 0.377, 0.6494, 0.7932], ["O", 0.2283, 0.612, 0.2877], ["O", 0.1293, 0.107, 0.1193], ["Nb", 0.2607, 0.285, 0.9005], ["O", 0.0822, 0.6573, 0.9245], ["O", 0.3303, 0.9249, 0.8781], ["O", 0.5064, 0.9879, 0.0351], ["O", 0.4168, 0.4964, 0.2571], ["O", 0.6458, 0.9609, 0.486], ["O", 0.1875, 0.807, 0.7181], ["O", 0.1273, 0.8296, 0.1664], ["O", 0.7686, 0.3004, 0.8327], ["O", 0.4526, 0.0681, 0.5845], ["O", 0.8098, 0.6667, 0.511], ["Nb", 0.6858, 0.3125, 0.4296], ["O", 0.5858, 0.649, 0.3677], ["O", 0.3595, 0.1346, 0.3529], ["Nb", 0.1039, 0.6086, 0.3932], ["O", 0.1582, 0.6874, 0.5187], ["O", 0.7144, 0.8581, 0.0488], ["O", 0.8632, 0.9609, 0.3404], ["O", 0.6859, 0.2926, 0.2674], ["O", 0.918, 0.8734, 0.1419], ["O", 0.0515, 0.3203, 0.5893], ["O", 0.5374, 0.2645, 0.4677], ["O", 0.2604, 0.3237, 0.0774]]}, "run_times": ["r²SCAN and HSE06 on the channel's crystal in our DFT code (8 atoms): 44 s on 16 vCPUs (Intel Xeon).", "melt and quench of the insulator on the channel with PET-MAD, 10 runs (228 atoms): 1,002 to 1,416 s each on 16 vCPUs (AMD EPYC).", "r²SCAN relaxation of the stack in our DFT code, 10 runs (228 atoms): 453 to 1,365 s each on 16 vCPUs (AMD EPYC, Intel Xeon).", "melt, quench and vibrations of the glass with PET-MAD, on its energy's gradient, 6 runs (100 atoms): 2,597 to 3,628 s each on 4 vCPUs (AMD EPYC, Intel Xeon).", "r²SCAN relaxation of the glass in our DFT code, 6 runs (100 atoms): 145 to 1,783 s each on 16 vCPUs (AMD EPYC, Intel Xeon).", "levels of the glass in our DFT code, once with HSE06 and twice with dielectric-dependent PBE0, 6 runs (100 atoms): 257 to 800 s each on 16 vCPUs (AMD EPYC, Intel Xeon)."]}